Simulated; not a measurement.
{"formula": "CuMgZnF6", "space_group": "P4_2nm", "property": "surface energy and band edges", "of": {"face": "(1 0 0)", "termination": "3 F, with CuMgZn at 0.93 Å beneath it as cut"}, "method": {"name": "r²SCAN on a slab, with HSE06 for the band edges that are marked so", "program": "dft", "known_error": "Magnets with a gap are untested, and on ten faces of other crystals ionisation energies were on average 0.8 eV too low in r²SCAN and 0.4 eV off in HSE06, and up to 1.7 and 1.1 too low."}, "notes": ["The slab was started in the crystal's magnetic order, and no other was tried at the face.", "The moments are sizes, for each element's outermost atoms, however deep those lie. Each is within a sphere whose radius is about 0.4 of its atom's shortest bond, so a change in that bond at the face changes the value by that alone.", "The cut breaks 4.6 Cu–F (1.93 Å), 4.6 Mg–F (1.94 Å) and 4.6 Zn–F (1.97 Å) bonds per nm², for the two new faces together.", "The slab's atoms weren't shaken in DFT, so any distortion that orders the orbitals at the face may have been missed. In our tests with a U on six faces whose ions have a choice of orbitals, shaking lowered two surface energies, by 12 and 23%.", "The slab is bare and stoichiometric. A learned potential (PET-OMat) chose its cut and starting positions, from which r²SCAN relaxed it, with its middle held. A reconstruction may have been missed.", "The remaining notes are on the crystal's structure and ground state.", "r²SCAN can choose the wrong magnetic order, or give one to a crystal that really has none."], "caution": "Some of these results are doubtful; see the notes after them.", "values": {"surface_energy_J_per_m2": 0.64, "ionisation_energy_eV": 7.28, "electron_affinity_eV": 6.17, "ionisation_energy_hse06_eV": 9.3, "electron_affinity_hse06_eV": 4.82, "gap_at_face_eV": 1.12, "tensile_surface_stress_averaged_over_directions_N_per_m": 1.5, "outer_atoms_move_out_from_slab_middle_A": {"F": {"least": 0.05, "greatest": 0.17}}, "moment_within_spheres_of_topmost_atoms_μB": {"Cu": 0.77}, "their_moment_within_spheres_in_the_crystal_μB": {"Cu": 0.8}}, "structure": {"cell": {"a": 4.6, "c": 9.493}, "sites": [["Cu", "2a", 0, 0, 0], ["Mg", "2a", 0, 0, 0.3331], ["Zn", "2a", 0, 0, 0.669], ["F", "4c", 0.1977, 0.1977, 0.1724], ["F", "4c", 0.2041, 0.2041, 0.4975], ["F", "4c", 0.2021, 0.2021, 0.8322]], "relaxed_in": "r²SCAN", "starting_structure": "a calculated one from the Alexandria database", "slab": {"atoms": 108, "thickness_A": 27.6, "surface_cell": {"a": 4.6, "b": 9.49, "gamma": 90.0}}}, "ground_state": {"method": "r²SCAN", "program": "dft", "energy_above_hull_meV_per_atom": 24, "magnetic_order": "antiferromagnetic"}, "notes_on_the_results": {"notes": ["The surface stress isn't converged with thickness: a thinner slab gives 1.9 N/m.", "The remaining notes are on the crystal's structure and ground state.", "Without a U, the gap in r²SCAN of a compound with moments on an open d shell can be several times too narrow."]}, "run_times": {"this_property": ["The learned potential PET-OMat, first guess at the structure, which DFT may not use (36 atoms): 7 s on 4 vCPUs (Intel Xeon).", "The learned potential PET-OMat, screening and relaxations of candidate slabs, 5 runs: from 10 s (at most 96 atoms) to 11 min (at most 200 atoms, 8 faces) on 16 vCPUs, summing to 17 min.", "r²SCAN relaxation in a fixed cell, 6 runs (spin-polarised, cell with vacuum): from 28 s (72 atoms, 8 k-points, 5 steps) to 8.6 min (180 atoms, 9 k-points, 6 steps) on 16 vCPUs, summing to 17 min.", "r²SCAN single point, 16 runs (spin-polarised): from 11 s (36 atoms, 45 k-points) to 6.6 min (180 atoms, 12 k-points, cell with vacuum) on 16 vCPUs, summing to 26 min.", "r²SCAN single point with band energies, 4 runs (spin-polarised): from 65 s (36 atoms, 45 k-points, bands at 1 k-point) to 12 min (180 atoms, 12 k-points, bands at 12 k-points, cell with vacuum) on 16 vCPUs, summing to 22 min.", "HSE06 single point with band energies (36 atoms, 45 k-points, bands at 5 k-points, spin-polarised): 76 s on 32 vCPUs (AMD EPYC).", "HSE06 single point, 3 runs (spin-polarised, cell with vacuum): from 5.4 min (72 atoms, 6 k-points) to 7.7 min (72 atoms, 8 k-points) on 16 vCPUs, summing to 19 min.", "Together these used 28 vCPU-hours.", "These runs were for 3 cuts of its faces together."]}}